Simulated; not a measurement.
{"formula": "InSnF3", "space_group": "Cmc2_1", "property": "one free layer's structure and bands, and the energy to peel it off the crystal", "method": {"name": "r²SCAN+rVV10, with HSE06 for the gap that is marked so", "program": "dft", "known_error": "In our tests its exfoliation energies lay within the wide scatter of measurements for three crystals and 35% under the one measurement for a fourth, the gaps of 11 monolayers were on average a fifth narrower than tunnelling spectra give on a substrate (which itself narrows them), and the ionisation energies of three dichalcogenides were within 0.15 eV of the usual values on a substrate, so that with the narrow gaps their affinities came out 0.4 to 0.6 eV too large, while wide-gap BN's ionisation energy was 1.5 eV too small. Those tests were all without HSE06."}, "notes": ["Here k is in the reciprocal vectors of the layer's cell.", "The layer's other figures leave out spin–orbit coupling.", "The layer was relaxed with about 14 Å of vacuum between its images, keeping its symmetry, and wasn't tested for distortions or unstable vibrations. Its cell is converged to about 0.3% by its stress, with any steps made between relaxations in fixed cells.", "The space group and the ground state are the bulk crystal's, as are the sizes of the errors in the later notes, though their warnings about the method hold for the layer too.", "The remaining notes are on the crystal's structure and ground state.", "The gap of a halide in r²SCAN+rVV10 is typically 25 to 35% too narrow, by our tests."], "caution": "Some of these results are doubtful; see the notes after them.", "values": {"exfoliation_energy_meV_per_Å2": 15.5, "exfoliation_energy_meV_per_atom": 36, "exfoliation_energy_from_a_better_stacking_meV_per_Å2": 21.9, "layer_band_gap_eV": 2.61, "layer_gap_is_direct": null, "layer_least_direct_gap_eV": 2.61, "layer_least_direct_gap_at": "a point near k = (0.5, 0.48)", "layer_band_gap_hse06_eV": 2.98, "layer_band_gap_with_spin_orbit_eV": 2.59, "layer_ionisation_energy_eV": 5.73, "layer_electron_affinity_eV": 3.13, "layer_magnetic_order": "none", "layer_thickness_between_outermost_nuclei_Å": 5.23, "layer_strain_when_freed_percent": {"least": -1.2, "greatest": 2.2}, "layer_spacing_in_the_crystal_Å": 7.8, "shortest_contact_between_layers_Å": 3.43}, "structure": {"free_layer": {"layer_group_in_its_standard_setting": "pm2_1b", "cell": {"a": 3.585, "b": 6.606, "gamma": 90.0}, "columns": ["element", "x", "y", "height_Å"], "atoms": [["In", 0.0, 0.0071, -2.386], ["In", 0.0, 0.5071, 2.386], ["Sn", 0.5, 0.4944, -1.369], ["Sn", 0.5, 0.9944, 1.369], ["F", 0.0, 0.3677, -2.617], ["F", 0.5, 0.1753, -1.194], ["F", 0.0, 0.9244, -0.032], ["F", 0.0, 0.4244, 0.032], ["F", 0.5, 0.6753, 1.194], ["F", 0.0, 0.8677, 2.617]], "relaxed_in": "r²SCAN+rVV10"}, "bulk_crystal": {"cell": {"a": 3.629, "b": 15.592, "c": 6.467}, "sites": [["In", "4a", 0, 0.1536, 0], ["Sn", "4a", 0, 0.413, 0.0034], ["F", "4a", 0, -0.0005, 0.5759], ["F", "4a", 0, 0.1676, 0.6311], ["F", "4a", 0, 0.4224, 0.3292]], "relaxed_in": "r²SCAN+rVV10", "starting_structure": "a calculated one from the Alexandria database"}}, "ground_state": {"method": "r²SCAN+rVV10", "program": "dft", "energy_above_hull_meV_per_atom": 116, "magnetic_order": "none"}, "notes_on_the_results": {"notes": ["By an estimate from runs of rigid layers, the crystal would gain 6.4 meV/Å² by sliding its layers to another stacking.", "The layer's gap comes out indirect, with its valence top at a point near k = (0.5, 0.43) and its conduction bottom at S, but by under 0.1 eV, too little for the method to settle.", "In HSE06, by the DFT code, at the same positions and without spin–orbit coupling, the layer's gap is 2.98 eV, direct or nearly so. The crystal's gap in HSE06 is 3.08 eV.", "In the DFT code's r²SCAN+rVV10, the layer's gap is 2.59 eV with spin–orbit coupling and 2.60 eV without.", "The shortest contact between the crystal's layers is In–F, which may be partly a chemical bond, unlike those in the van der Waals crystals of our tests.", "The remaining notes are on the crystal's structure and ground state.", "The crystal's relaxation moved far from the starting structure."]}, "run_times": {"this_property": ["r²SCAN+rVV10 single point, 25 runs (10 atoms): from 9 s to 43 s (both of those: 112 k-points) on 4 vCPUs, summing to 9.3 min.", "r²SCAN+rVV10 single point, 9 runs (10 atoms, 112 k-points): 6 to 8 s each on 16 vCPUs (AMD EPYC), summing to 64 s.", "r²SCAN+rVV10 relaxation in a fixed cell, 7 runs (10 atoms, 28 k-points, cell with vacuum): from 17 s (4 steps) to 20 s (5 steps) on 4 vCPUs, summing to 2.2 min.", "r²SCAN+rVV10 single point with band energies, 4 runs (10 atoms, cell with vacuum): from 9 s (28 k-points, bands at 31 k-points) to 13 s (28 k-points, bands at 58 k-points) on 16 vCPUs (AMD EPYC), summing to 42 s.", "r²SCAN+rVV10 single point with band energies, 8 runs (10 atoms, cell with vacuum): from 17 s (20 k-points, bands at 12 k-points) to 49 s (28 k-points, bands at 10 k-points) on 4 vCPUs, summing to 4.7 min.", "HSE06 single point with band energies, 2 runs (10 atoms, bands at 4 k-points): 18 s (24 k-points, cell with vacuum) and 18 s (80 k-points) on 16 vCPUs (AMD EPYC).", "r²SCAN+rVV10+SOC single point with band energies (10 atoms, 18 k-points, bands at 16 k-points, cell with vacuum): 12 s on 16 vCPUs (AMD EPYC).", "Together these used 1.8 vCPU-hours."]}}